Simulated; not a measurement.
{"formula": "K2UGeO6", "space_group": "P4_2/m", "property": "lattice thermal conductivity", "of": {"temperature_K": 300}, "method": {"name": "harmonic phonons by finite displacements in r²SCAN", "program": "Our DFT code for the forces and phonopy 4.13 for the interpolation, with our own scripts for the force constants and sums", "known_error": "In our tests of r²SCAN, 11 of 136 crystals with a measured structure had an imaginary mode, and in 7 crystals whose lowest mode was at 20i to 73i cm⁻¹, VASP's lay within 9 cm⁻¹ of it."}, "notes": ["The vibrations are calculated without spin–orbit coupling, which can shift them with such heavy atoms.", "The remaining notes are on the crystal's structure and ground state.", "Where empty 5f levels set the gap, that in r²SCAN can be far narrower than a hybrid functional's, and we haven't tested it against measurement.", "With spin–orbit coupling a gap in r²SCAN is usually too narrow, so it needn't be nearer the real one than the gap without."], "caution": "Some of these results are doubtful; see the notes after them.", "values": {"conductivity_W_per_m_K": null}, "structure": {"cell": {"a": 5.772, "c": 9.747}, "sites": [["K", "2c", 0, 0.5, 0], ["K", "2e", 0, 0, 0.25], ["U", "2d", 0, 0.5, 0.5], ["Ge", "2f", 0.5, 0.5, 0.25], ["O", "4j", 0.2056, 0.1197, 0], ["O", "8k", 0.2657, 0.3852, 0.3447]], "relaxed_in": "r²SCAN", "starting_structure": "a calculated one from the Open Quantum Materials Database"}, "ground_state": {"method": "r²SCAN", "program": "our DFT code", "energy_above_hull_meV_per_atom": 0, "magnetic_order": "none"}, "notes_on_the_results": {"notes": ["No conductivity was calculated, since the Boltzmann equation needs every phonon to be real.", "There are imaginary modes at 1 of the 6 wavevectors that were calculated. The lowest calculated mode is 25i cm⁻¹ at M. It has 86% of its kinetic energy on K, and moves the atoms mostly along c. K moves furthest. So the crystal would distort at 0 K, unless zero-point motion prevents it. Heat can make such a structure stable, which harmonic phonons can't show."]}, "run_times": {"this_property": ["Our DFT code, r²SCAN single point (20 atoms, 64 k-points): 22 s on 4 vCPUs (AMD EPYC).", "Our DFT code, r²SCAN single point, 81 runs: from 12 s (20 atoms, 64 k-points) to 41 s (40 atoms, 32 k-points) on 16 vCPUs (AMD EPYC), summing to 34 min.", "Our DFT code, r²SCAN DFPT permittivity and Born charges with their ground state (20 atoms, 75 k-points, 144-point k-mesh for the field's response in a reduced basis): 3.1 min on 16 vCPUs (AMD EPYC).", "phonopy, phonon spectrum and thermal properties from given force constants (20 atoms): 3 s on 4 vCPUs (AMD EPYC).", "phonopy, phonon density of states from given force constants (20 atoms): 2 s on 4 vCPUs (AMD EPYC).", "Together these used 9.9 vCPU-hours."]}}